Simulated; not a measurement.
{"formula": "Cu3Mo2O9", "space_group": "P-1", "property": "surface energy and band edges", "of": {"face": "(1 2 1)", "termination": "half a plane of O, with Cu at 0.53 Å beneath it as cut"}, "method": {"name": "r²SCAN on a slab", "program": "dft", "known_error": "Magnets with a gap are untested, and on ten faces of other crystals ionisation energies were on average 0.8 eV too low in r²SCAN and 0.4 eV off in HSE06, and up to 1.7 and 1.1 too low."}, "notes": ["The slab was started in the crystal's magnetic order, and no other was tried at the face.", "The band edges are the crystal's own, and leave out the face's states in the gap.", "The moments are sizes, for each element's outermost atoms, however deep those lie. Each is within a sphere whose radius is about 0.4 of its atom's shortest bond, so a change in that bond at the face changes the value by that alone.", "The cut leaves half of one plane on each side, and a face that ends in a whole plane can have very different values.", "The cut breaks 10.2 Cu–O (1.90 to 2.50 Å) bonds per nm², for the two new faces together.", "The slab's atoms weren't shaken in DFT, so any distortion that orders the orbitals at the face may have been missed. In our tests with a U on six faces whose ions have a choice of orbitals, shaking lowered two surface energies, by 12 and 23%.", "The slab is bare and stoichiometric. A learned potential (PET-OMat) chose its cut and starting positions, from which r²SCAN relaxed it, with its middle held. A reconstruction may have been missed.", "The remaining notes are on the crystal's structure and ground state.", "r²SCAN can choose the wrong magnetic order, or give one to a crystal that really has none."], "caution": "Some of these results are doubtful; see the notes after them.", "structure": {"cell": {"a": 7.274, "b": 7.779, "c": 8.066, "alpha": 66.25, "beta": 89.92, "gamma": 66.55}, "sites": [["Cu", "2i", 0.0692, 0.1536, 0.4751], ["Cu", "2i", 0.1311, 0.7847, 0.9085], ["Cu", "2i", 0.2895, 0.905, 0.2689], ["Mo", "2i", 0.2042, 0.285, 0.8125], ["Mo", "2i", 0.4381, 0.3292, 0.2921], ["O", "2i", 0.0288, 0.0185, 0.3346], ["O", "2i", 0.1224, 0.5398, 0.7856], ["O", "2i", 0.0925, 0.2896, 0.6177], ["O", "2i", 0.1371, 0.127, 0.0226], ["O", "2i", 0.2565, 0.5941, 0.1626], ["O", "2i", 0.3073, 0.1704, 0.3592], ["O", "2i", 0.3885, 0.7598, 0.8407], ["O", "2i", 0.4232, 0.6969, 0.5133], ["O", "2i", 0.4686, 0.1777, 0.8273]], "relaxed_in": "r²SCAN", "starting_structure": "a calculated one from the Materials Project", "slab": {"atoms": 280, "thickness_A": 19.1, "surface_cell": {"a": 10.85, "b": 18.23, "gamma": 95.4}}}, "values": {"surface_energy_J_per_m2": 0.51, "ionisation_energy_eV": 6.89, "electron_affinity_eV": 5.63, "gap_at_face_eV": 1.05, "empty_surface_states_below_conduction_bottom_eV": 0.22, "tensile_surface_stress_averaged_over_directions_N_per_m": -0.4, "outer_atoms_move_out_from_slab_middle_A": {"O": {"least": -0.12, "greatest": 0.61}}, "moment_within_spheres_of_topmost_atoms_μB": {"Cu": 0.57}, "their_moment_within_spheres_in_the_crystal_μB": {"Cu": 0.63}}, "ground_state": {"method": "r²SCAN", "program": "dft", "energy_above_hull_meV_per_atom": 2, "magnetic_order": "antiferromagnetic"}, "notes_on_the_results": {"notes": ["Relaxing forms new Cu–O bonds of 1.96 Å in place of severed ones.", "It moves Cu atoms by up to 1.3 Å, so the values are of a face that has rearranged, and may no longer end as it was cut.", "HSE06 wasn't run on this slab, and so gives no band edges, but it gives the crystal a gap of 3.47 eV.", "Another cut of this face, which the learned potential puts about as low or lower, wasn't calculated to the end or failed a check.", "The remaining notes are on the crystal's structure and ground state.", "Without a U, the gap in r²SCAN of a compound with moments on an open d shell can be several times too narrow."]}, "run_times": {"this_property": ["The learned potential PET-OMat, first guess at the structure, which DFT may not use (56 atoms): 17 s on 4 vCPUs (AMD EPYC).", "The learned potential PET-OMat, screening and relaxations of candidate slabs, 6 runs: from 10 s (at most 96 atoms) to 32 min (at most 200 atoms, 13 faces) on 16 vCPUs, summing to 48 min.", "r²SCAN relaxation in a fixed cell, 5 runs (spin-polarised, cell with vacuum): from 2.9 min (112 atoms, 4 k-points, 6 steps) to 6.6 min (168 atoms, 2 k-points, 8 steps) on 16 vCPUs (AMD EPYC), summing to 27 min.", "r²SCAN relaxation in a fixed cell, 4 runs (spin-polarised, cell with vacuum): from 5.8 min (168 atoms, 8 k-points, 5 steps) to 44 min (280 atoms, 8 k-points, 8 steps) on 32 vCPUs, summing to 70 min.", "r²SCAN single point, 3 runs (spin-polarised, cell with vacuum): from 7.2 min (168 atoms, 15 k-points) to 33 min (280 atoms, 15 k-points) on 32 vCPUs, summing to 63 min.", "r²SCAN single point, 10 runs (spin-polarised): from 46 s (56 atoms, 54 k-points) to 11 min (280 atoms, 6 k-points, cell with vacuum) on 16 vCPUs, summing to 40 min.", "r²SCAN single point with band energies, 2 runs (280 atoms, spin-polarised, cell with vacuum): 14 min (8 k-points, bands at 11 k-points) and 27 min (15 k-points, bands at 10 k-points) on 32 vCPUs.", "r²SCAN single point with band energies, 3 runs (spin-polarised): from 19 s (56 atoms, 12 k-points, bands at 1 k-point) to 19 min (280 atoms, 6 k-points, bands at 10 k-points, cell with vacuum) on 16 vCPUs, summing to 29 min.", "HSE06 single point with band energies (56 atoms, 8 k-points, bands at 1 k-point, spin-polarised): 81 s on 32 vCPUs (AMD EPYC).", "HSE06 single point (112 atoms, 4 k-points, spin-polarised, cell with vacuum): 4.7 h on 32 vCPUs (Intel Xeon).", "Together these used 282 vCPU-hours.", "These runs were for 4 cuts of its faces together."]}}